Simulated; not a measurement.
{"formula": "TaAu3Po4", "space_group": "P-43m", "property": "effective masses", "method": {"name": "r²SCAN+rVV10 without spin–orbit coupling or phonons, as the bare bands' conductivity masses, averaged over each edge's carriers at 300 K", "program": "The DFT code and BoltzTraP2 26.3.1", "known_error": "Without spin–orbit coupling, masses in compounds of Tl, Pb, Bi, Po or At can be far off, and in our tests on two lead chalcogenides were about four times the measured ones or more."}, "notes": ["The distance to the next band is the least at one k-point, among the states within 0.1 eV of the edge.", "A density-of-states mass gives the effective density of states at 300 K, and can lie under the conductivity mass where a band isn't parabolic.", "Spin–orbit coupling on its heavy atoms can change the masses markedly.", "Spin–orbit coupling splits a degenerate valence top, and in our tests on nine cubic crystals made the holes' density-of-states mass 1.8 times lighter.", "The remaining notes are on the crystal's structure and ground state.", "Nearly all the compounds of Po from which the hull is built are copies of like elements' compounds, so a missing competing phase is likelier than usual.", "The ground state's two gaps alone don't show whether spin–orbit coupling has inverted the bands.", "Without spin–orbit coupling, the gap in r²SCAN+rVV10 of a compound of Pb, Bi or Po can be far wider than the real one, as it is in PbTe and Bi₂Te₃.", "With spin–orbit coupling a gap in r²SCAN+rVV10 is usually too narrow, unless the bands are inverted, so it needn't be nearer the real one than the gap without."], "values": {"electron_mass_mₑ": 0.21, "electron_density_of_states_mass_mₑ": 0.18, "effective_density_of_conduction_states_at_300_K_per_cm3": 2e+18, "conduction_bottom_at": "Γ", "distance_to_the_next_conduction_band_eV": 0.8, "hole_mass_mₑ": 0.42, "hole_density_of_states_mass_mₑ": 0.79, "effective_density_of_valence_states_at_300_K_per_cm3": 1.8e+19, "valence_top_at": "R", "distance_to_the_next_valence_band_eV": 0.0}, "structure": {"cell": {"a": 6.311}, "sites": [["Ta", "1a", 0, 0, 0], ["Au", "3d", 0.5, 0, 0], ["Po", "4e", 0.2598, 0.2598, 0.2598]], "relaxed_in": "r²SCAN+rVV10", "starting_structure": "a guess, made by putting other elements into another crystal's structure, with its cell estimated from like compounds, by learned potentials and a fit to DFT's volumes"}, "ground_state": {"method": "r²SCAN+rVV10", "program": "dft", "energy_above_hull_meV_per_atom": 64, "magnetic_order": "none"}, "notes_on_the_results": {"notes": ["Three bands meet at the valence top, to within 5 meV."]}, "run_times": {"this_property": ["r²SCAN+rVV10 single point with band energies, 2 runs (8 atoms, 5×5×5 k-mesh): 12 s (bands at 19 k-points) and 17 s (bands at 38 k-points) on 4 vCPUs (AMD EPYC).", "r²SCAN+rVV10 single point with band energies, 4 runs (8 atoms, 5×5×5 k-mesh): from 23 s (bands at 82 k-points) to 58 s (bands at 320 k-points) on 16 vCPUs, summing to 2.3 min.", "BoltzTraP2, band interpolation and Boltzmann transport (8 atoms, 4 bands, 216 irreducible k-points): 5 s on 4 vCPUs (AMD EPYC).", "Together these used 39 vCPU-minutes."]}}